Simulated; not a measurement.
{"material": "amorphous SiO₂/largely crystalline HfO₂ with an oxide layer of 50% Al and 50% La", "family": "dipole layers between amorphous silica and largely crystalline hafnia", "design": {"dopant": "Al", "codopant": "La", "share": 50}, "added_cations_1e14_per_cm2": {"Al": 3.63, "La": 3.63}, "method": "Learned potentials made this structure. NEP89 quenched the two films, and PET-MAD relaxed them, and then, with every mass set to 25 u, melted the middle of the stack at 5000 K, held it at 3200 K for 4.5 ps, cooled it to 1400 K in 9 ps and then to 100 K, and relaxed it. r²SCAN at 500 eV (PAW, Γ point, dipole correction) then relaxed it for up to 12 steps, towards 0.12 eV/Å. Atoms tagged 0 stayed where the potentials put them, and those tagged 2 moved as one body. The undoped stacks' and crystalline oxides' values were calculated beforehand in the DFT code, with the same PAW files. A threshold shift is the vacuum step of a blank, which is the same stack with a layer of HfO₂, less this stack's.", "check_against_measurements": "This method missed its check: for six elements, differences between mean shifts were 0.32 V off, where 0.25 was allowed and predicting no change gives 0.44. That supports a large change's direction, and not its size. The other quantities are unchecked. Measured with Al alone, in other stacks: +40 mV for each 10¹⁴/cm² (Suarez-Segovia et al., IEEE Electron Device Letters), and +0.12 V for 0.56 nm of its oxide (Zheng et al., IEEE Transactions on Electron Devices, 2022).", "limits": "There is no silicon channel, gate metal or fixed charge, and the layer was put at the interface by hand. The potentials have no explicit long-range electrostatics. PET-MAD's energies favour large dipoles more than r²SCAN's do, so it probably exaggerates differences between layers. The slab's free faces can set its gap. The melt's height is fixed by an assumed volume for each oxide, which the added thickness mostly repeats.", "note": "This is one small glass. Its step scatters from glass to glass by 0.6 to 1.2 V, depending on the layer, so only the mean of many is a prediction. A state's shares are as the DFT code divides it among the atoms, and another division would give other shares.", "zero_of_the_shifts": "The blank only adds HfO₂ to HfO₂, which should shift nothing, yet its vacuum step lies 0.26 ± 0.05 V from that of the stack with no layer, for an unknown cause. So the zero of these shifts is unsure by about that much, and those from the blank were mostly more negative than the measured ones.", "threshold_shift_of_all_cells_V": {"mean": -0.405, "standard_error": 0.08, "cells": 128, "mean_from_the_stack_with_no_layer": -0.14}, "r2SCAN": {"vacuum_step_hafnia_less_silica_eV": -0.8, "slab_gap_eV": 4.223, "highest_filled_state_shares": {"O": 0.95, "Si": 0.0, "Hf": 0.05, "Al": 0.0, "La": 0.0}, "lowest_empty_state_shares": {"O": 0.35, "Si": 0.01, "Hf": 0.33, "Al": 0.0, "La": 0.31}, "threshold_shift_V": 0.066, "largest_force_left_eV_per_angstrom": 0.188, "dopants": {"Al": {"effective_coordination_number": 4.5, "oxygen_bond_angstrom": 1.798, "share_of_its_oxygens_on_Si": 0.22, "share_of_its_oxygens_on_Hf": 0.78}, "La": {"effective_coordination_number": 5.29, "oxygen_bond_angstrom": 2.441, "share_of_its_oxygens_on_Si": 0.47, "share_of_its_oxygens_on_Hf": 0.71}}, "Si_O_Si_bridges": 42, "oxygens_on_one_Si": 12, "O_O_bonds": 0}, "structure_from_the_learned_potentials": {"cell_angstrom": [10.5, 10.5, 29.0], "elements": "O O Si O O O O O O O Si O O O Si Si O O Si Si O O Si Si O O Si O Si Si O Si Si Si Si Si O Si Si O Si O Si O O O O O Si O O O O O O Si O O O O O O O Si O O Si O O O O O O Hf Hf Hf O O O Hf O O O O O Hf O O O Hf Hf Hf O O O Hf O O O O O Hf O O O O O O O Hf O O O O Hf O Hf O O Hf Hf O O O Hf O O O O O Hf O Hf Hf Hf Hf O Hf O O O Hf O Hf Al O O La O Al Al O O Al O O O O O La O La La O", "tags": "10100010110100101111011010000011100011111111101011110000100000100001011122112221211122111112122221211212212122121111121221112222222111121112222111111111111111111111", "positions_angstrom": [[8.869, 8.999, 9.966], [10.096, 2.97, 6.078], [2.477, 1.247, 10.951], [10.276, 7.886, 8.202], [8.275, 9.634, 7.558], [0.673, 5.413, 7.32], [8.168, 4.693, 10.443], [6.567, 9.819, 5.413], [1.185, 6.275, 9.736], [1.384, 1.55, 12.066], [7.968, 6.648, 6.427], [1.773, 5.768, 14.987], [10.433, 0.871, 7.623], [6.603, 4.826, 8.419], [7.104, 6.937, 12.24], [10.237, 1.318, 6.068], [5.201, 10.264, 13.935], [9.529, 1.768, 13.398], [8.796, 1.161, 12.044], [1.582, 5.058, 10.711], [8.426, 7.992, 5.572], [3.786, 2.155, 11.176], [6.166, 9.901, 12.677], [3.906, 7.888, 7.977], [1.863, 5.573, 12.23], [9.047, 0.356, 5.444], [1.273, 0.52, 8.454], [5.052, 3.951, 6.598], [8.095, 9.594, 5.945], [8.754, 8.41, 8.51], [5.514, 3.96, 10.565], [4.022, 9.002, 11.015], [4.147, 3.27, 10.057], [2.573, 0.771, 5.914], [4.541, 2.48, 7.049], [5.128, 10.182, 6.079], [2.904, 10.21, 11.23], [0.659, 2.068, 13.409], [10.322, 9.369, 10.642], [8.537, 7.316, 11.746], [6.638, 5.022, 10.056], [5.438, 9.79, 11.227], [5.674, 5.024, 16.254], [2.918, 4.345, 10.074], [7.124, 4.246, 16.095], [2.347, 10.496, 7.35], [7.378, 0.501, 12.485], [4.578, 6.407, 7.829], [9.354, 3.642, 10.109], [0.276, 4.061, 10.78], [6.254, 6.381, 10.919], [8.795, 2.283, 10.844], [7.896, 7.128, 7.996], [5.435, 1.147, 6.76], [3.135, 2.264, 6.252], [9.962, 4.317, 7.041], [9.839, 0.083, 11.552], [4.354, 2.448, 8.655], [2.32, 7.533, 7.739], [6.473, 6.124, 6.07], [8.878, 5.3, 6.317], [1.109, 0.936, 5.233], [4.01, 8.422, 9.511], [0.96, 6.769, 8.214], [9.624, 3.639, 8.487], [4.681, 8.892, 6.964], [5.628, 5.337, 7.221], [1.889, 1.616, 9.472], [3.78, 10.468, 5.154], [0.867, 9.848, 9.499], [4.653, 9.331, 17.937], [0.854, 3.587, 13.634], [5.826, 5.647, 21.835], [7.081, 2.145, 23.416], [8.254, 5.778, 15.091], [6.161, 1.89, 19.676], [8.549, 5.649, 22.021], [5.827, 2.146, 21.834], [5.789, 0.396, 23.791], [0.882, 5.042, 16.712], [5.787, 7.402, 23.791], [9.477, 9.039, 14.002], [7.683, 5.455, 19.319], [4.578, 4.534, 15.216], [0.534, 3.898, 23.783], [9.665, 7.398, 22.309], [2.25, 1.57, 18.61], [9.932, 8.818, 17.983], [6.188, 6.53, 15.889], [9.637, 9.306, 15.905], [1.509, 1.58, 16.6], [7.083, 9.144, 23.416], [6.851, 7.77, 18.658], [3.301, 2.148, 22.03], [5.83, 9.142, 21.833], [9.664, 3.897, 22.308], [0.535, 0.397, 23.783], [9.744, 7.594, 20.172], [8.551, 9.146, 22.022], [4.912, 3.889, 20.09], [1.511, 1.282, 14.555], [4.413, 7.4, 22.321], [2.938, 0.189, 16.601], [8.231, 7.396, 23.839], [2.976, 3.898, 23.843], [4.726, 7.357, 20.192], [5.788, 3.9, 23.791], [3.778, 8.07, 15.384], [8.228, 3.898, 23.835], [1.826, 9.146, 23.416], [9.722, 3.722, 20.265], [0.534, 7.397, 23.783], [10.266, 0.697, 16.464], [7.595, 2.848, 18.605], [5.783, 5.735, 19.665], [4.465, 0.317, 20.141], [0.69, 2.455, 19.746], [0.577, 5.642, 21.827], [7.819, 10.332, 16.124], [1.827, 5.645, 23.415], [7.083, 5.648, 23.416], [8.641, 7.41, 16.259], [7.037, 0.167, 19.504], [9.765, 5.469, 17.993], [9.664, 0.398, 22.31], [3.299, 9.15, 22.03], [2.975, 0.398, 23.845], [3.3, 5.649, 22.029], [0.574, 2.145, 21.828], [8.23, 0.396, 23.838], [4.415, 0.398, 22.322], [10.253, 0.525, 20.085], [2.544, 8.334, 17.008], [0.42, 9.23, 19.689], [5.745, 9.143, 19.669], [4.416, 3.9, 22.319], [2.111, 3.87, 19.703], [3.528, 3.484, 18.458], [2.268, 3.532, 16.799], [0.576, 9.143, 21.828], [8.547, 2.147, 22.022], [1.828, 2.147, 23.415], [2.973, 7.398, 23.844], [8.778, 7.164, 18.447], [3.56, 0.273, 18.436], [1.188, 8.855, 15.696], [10.339, 2.904, 17.879], [6.051, 8.875, 15.97], [3.692, 8.074, 12.295], [0.763, 5.271, 13.645], [8.85, 4.147, 18.844], [4.998, 5.008, 17.8], [7.054, 5.822, 13.423], [9.782, 7.813, 12.823], [6.527, 8.306, 13.023], [0.497, 8.338, 11.668], [9.863, 6.3, 13.731], [1.864, 6.586, 17.56], [9.743, 4.503, 15.571], [2.787, 9.764, 13.975], [4.767, 1.873, 18.193], [3.845, 6.141, 13.834], [8.392, 2.085, 16.445], [2.205, 9.372, 18.821]]}, "structure_after_r2SCAN": {"cell_angstrom": [10.5, 10.5, 29.0], "elements": "O O Si O O O O O O O Si O O O Si Si O O Si Si O O Si Si O O Si O Si Si O Si Si Si Si Si O Si Si O Si O Si O O O O O Si O O O O O O Si O O O O O O O Si O O Si O O O O O O Hf Hf Hf O O O Hf O O O O O Hf O O O Hf Hf Hf O O O Hf O O O O O Hf O O O O O O O Hf O O O O Hf O Hf O O Hf Hf O O O Hf O O O O O Hf O Hf Hf Hf Hf O Hf O O O Hf O Hf Al O O La O Al Al O O Al O O O O O La O La La O", "tags": "10100010110100101111011010000011100011111111101011110000100000100001011122112221211122111112122221211212212122121111121221112222222111121112222111111111111111111111", "positions_angstrom": [[8.882, 8.997, 9.967], [10.096, 2.97, 6.078], [2.574, 1.161, 10.886], [10.276, 7.886, 8.202], [8.275, 9.634, 7.558], [0.673, 5.413, 7.32], [8.152, 4.584, 10.451], [6.567, 9.819, 5.413], [1.193, 6.278, 9.73], [1.418, 1.258, 11.966], [7.968, 6.648, 6.427], [2.05, 5.544, 14.954], [10.433, 0.871, 7.623], [6.603, 4.826, 8.419], [7.36, 6.897, 12.154], [10.237, 1.318, 6.068], [5.392, 10.122, 13.87], [9.733, 1.767, 13.392], [8.919, 1.161, 12.061], [1.592, 5.079, 10.725], [8.426, 7.992, 5.572], [3.794, 2.17, 11.178], [6.372, 9.869, 12.602], [3.906, 7.888, 7.977], [1.896, 5.595, 12.23], [9.047, 0.356, 5.444], [1.273, 0.52, 8.454], [5.052, 3.951, 6.598], [8.095, 9.594, 5.945], [8.754, 8.41, 8.51], [5.476, 4.011, 10.573], [4.224, 8.966, 10.966], [4.133, 3.283, 10.047], [2.573, 0.771, 5.914], [4.541, 2.48, 7.049], [5.128, 10.182, 6.079], [3.111, 10.161, 11.12], [0.894, 1.939, 13.32], [10.356, 9.339, 10.638], [8.811, 7.122, 11.605], [6.657, 5.003, 10.049], [5.641, 9.756, 11.154], [6.02, 4.808, 16.076], [2.907, 4.351, 10.055], [7.456, 3.994, 15.861], [2.347, 10.496, 7.35], [7.47, 0.59, 12.517], [4.578, 6.407, 7.829], [9.398, 3.621, 10.108], [0.293, 4.079, 10.783], [6.387, 6.391, 10.9], [8.94, 2.226, 10.829], [7.896, 7.128, 7.996], [5.435, 1.147, 6.76], [3.135, 2.264, 6.252], [9.962, 4.317, 7.041], [9.827, -0.036, 11.623], [4.354, 2.448, 8.655], [2.32, 7.533, 7.739], [6.473, 6.124, 6.07], [8.878, 5.3, 6.317], [1.109, 0.936, 5.233], [4.132, 8.377, 9.486], [0.96, 6.769, 8.214], [9.624, 3.639, 8.487], [4.681, 8.892, 6.964], [5.628, 5.337, 7.221], [1.953, 1.603, 9.438], [3.78, 10.468, 5.154], [0.871, 9.87, 9.501], [5.071, 9.11, 17.775], [1.331, 3.421, 13.363], [6.267, 5.4, 21.672], [7.521, 1.898, 23.254], [8.561, 5.618, 14.988], [6.556, 1.623, 19.526], [8.99, 5.403, 21.859], [6.267, 1.899, 21.672], [6.229, 0.15, 23.628], [1.25, 4.732, 16.673], [6.228, 7.155, 23.628], [9.686, 8.84, 13.918], [8.035, 5.238, 19.266], [4.917, 4.408, 15.012], [0.975, 3.651, 23.62], [10.106, 7.151, 22.147], [2.688, 1.317, 18.475], [10.3, 8.588, 17.862], [6.599, 6.313, 15.877], [9.928, 9.096, 15.81], [1.85, 1.37, 16.494], [7.524, 8.897, 23.254], [7.26, 7.535, 18.551], [3.742, 1.902, 21.868], [6.27, 8.896, 21.67], [10.104, 3.651, 22.146], [0.975, 0.15, 23.621], [10.173, 7.318, 20.012], [8.991, 8.9, 21.86], [5.318, 3.62, 19.931], [1.738, 1.146, 14.462], [4.854, 7.154, 22.158], [3.262, -0.074, 16.429], [8.671, 7.149, 23.677], [3.416, 3.651, 23.68], [5.11, 7.122, 20.036], [6.228, 3.653, 23.629], [4.065, 7.818, 15.255], [8.669, 3.651, 23.672], [2.266, 8.9, 23.253], [10.141, 3.476, 20.074], [0.974, 7.151, 23.621], [10.601, 0.461, 16.36], [8.001, 2.603, 18.453], [6.132, 5.492, 19.509], [4.874, 0.081, 19.976], [1.116, 2.219, 19.58], [1.018, 5.395, 21.664], [8.12, 10.148, 16.004], [2.268, 5.399, 23.252], [7.523, 5.401, 23.253], [8.997, 7.206, 16.167], [7.453, -0.079, 19.416], [9.996, 5.151, 17.77], [10.105, 0.152, 22.148], [3.739, 8.903, 21.868], [3.415, 0.152, 23.683], [3.74, 5.402, 21.866], [1.014, 1.899, 21.666], [8.671, 0.15, 23.675], [4.856, 0.152, 22.159], [10.702, 0.279, 19.921], [2.81, 8.057, 16.843], [0.83, 8.971, 19.538], [6.148, 8.903, 19.517], [4.856, 3.653, 22.156], [2.521, 3.639, 19.506], [3.952, 3.195, 18.283], [2.74, 3.284, 16.622], [1.016, 8.896, 21.666], [8.988, 1.9, 21.859], [2.268, 1.9, 23.252], [3.414, 7.151, 23.681], [9.154, 6.923, 18.318], [3.964, 0.012, 18.241], [1.469, 8.607, 15.538], [10.915, 2.676, 17.632], [6.339, 8.67, 15.777], [3.921, 8.013, 12.229], [0.878, 5.018, 13.749], [9.132, 3.944, 18.771], [5.385, 4.722, 17.628], [7.313, 5.823, 13.371], [10.029, 7.645, 12.718], [6.879, 8.319, 12.889], [0.661, 8.326, 11.58], [10.072, 6.163, 13.642], [2.132, 6.335, 17.5], [10.215, 4.33, 15.276], [3.017, 9.604, 13.904], [5.197, 1.583, 18.004], [3.967, 5.91, 13.648], [8.752, 1.864, 16.25], [2.599, 9.122, 18.641]]}, "run_times": ["melt and quench of 2 cells with the learned potential PET-MAD, 64 runs (164 atoms): 2,289 to 4,539 s each on 4 vCPUs (AMD EPYC, Intel Xeon).", "r²SCAN relaxation, 128 runs (164 atoms): 127 to 995 s each on 16 vCPUs (AMD EPYC, Intel Xeon).", "HSE06 single point, 4 runs (164 atoms): 463 to 758 s each on 16 vCPUs (AMD EPYC)."]}